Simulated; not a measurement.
{"formula": "C17H13NO5", "space_group": "P-1", "property": "spin–orbit splittings at the band edges", "method": {"name": "r²SCAN with spin–orbit coupling", "program": "dft", "known_error": "In our tests on 11 semiconductors with no atom heavier than tellurium, r²SCAN's split-off energies were typically 5% under the measured ones (in Carrier and Wei, arXiv:cond-mat/0403409), while its gaps are usually too narrow, and its spin splittings have had only one test against measurement (Sakano et al., arXiv:1205.3005)."}, "notes": ["The bands, and so the gap, were made self-consistent with spin–orbit coupling, with no atom moved.", "The crystal has an inversion, which with time reversal keeps every level twofold, so no band's spins are split.", "Coordinates of k are in the reciprocal axes of the conventional cell.", "The remaining notes are on the crystal's structure and ground state.", "In a crystal of molecules, the gap in r²SCAN+rVV10 was typically 35 to 45% narrower than by G₀W₀ in our tests."], "values": {"r²SCAN_gap_without_the_coupling_eV": 2.16, "r²SCAN_gap_with_the_coupling_eV": 2.16, "valence_top_at": "zone-boundary point k = (0.5, 0.5, 0)", "conduction_bottom_at": "Γ", "valence_spin_splitting_meV": 0, "valence_spin_splitting_coefficient_α_eV_Å": 0, "conduction_spin_splitting_meV": 0, "conduction_spin_splitting_coefficient_α_eV_Å": 0}, "structure": {"cell": {"a": 6.493, "b": 7.129, "c": 15.218, "alpha": 80.46, "beta": 78.42, "gamma": 74.09}, "sites": [["C", "2i", 0.0061, 0.0216, 0.2857], ["C", "2i", 0.008, 0.4674, 0.319], ["C", "2i", 0.0244, 0.6052, 0.1832], ["C", "2i", 0.0408, 0.3638, 0.4068], ["C", "2i", 0.0815, 0.6844, 0.0944], ["C", "2i", 0.0837, 0.2396, 0.957], ["C", "2i", 0.098, 0.7908, 0.4476], ["C", "2i", 0.1139, 0.1493, 0.573], ["C", "2i", 0.1298, 0.6842, 0.5323], ["C", "2i", 0.1626, 0.0357, 0.6524], ["C", "2i", 0.1926, 0.3914, 0.7827], ["C", "2i", 0.2209, 0.9601, 0.3034], ["C", "2i", 0.2575, 0.3064, 0.4294], ["C", "2i", 0.2652, 0.8469, 0.3828], ["C", "2i", 0.2996, 0.2408, 0.9207], ["C", "2i", 0.3601, 0.317, 0.8317], ["C", "2i", 0.4874, 0.7355, 0.8863], ["H", "2i", 0.0454, 0.1788, 0.0267], ["H", "2i", 0.1897, 0.815, 0.7918], ["H", "2i", 0.2483, 0.6847, 0.0664], ["H", "2i", 0.291, 0.6436, 0.5505], ["H", "2i", 0.3283, 0.9859, 0.6649], ["H", "2i", 0.3474, 0.0088, 0.2547], ["H", "2i", 0.348, 0.2512, 0.1152], ["H", "2i", 0.3706, 0.8544, 0.9198], ["H", "2i", 0.4292, 0.7996, 0.3978], ["H", "2i", 0.4238, 0.1794, 0.9629], ["H", "2i", 0.4454, 0.3422, 0.2365], ["H", "2i", 0.4691, 0.5947, 0.9242], ["H", "2i", 0.4741, 0.6797, 0.1972], ["O", "2i", 0.0297, 0.8614, 0.7906], ["O", "2i", 0.2031, 0.4775, 0.6955], ["O", "2i", 0.2812, 0.2009, 0.5134], ["O", "2i", 0.421, 0.3409, 0.3833], ["O", "2i", 0.4418, 0.7542, 0.7974], ["N", "2i", 0.1481, 0.5131, 0.2499]], "relaxed_in": "r²SCAN+rVV10", "starting_structure": "a measured one from the Crystallography Open Database"}, "ground_state": {"method": "r²SCAN+rVV10", "program": "dft", "energy_above_hull_meV_per_atom": 230, "magnetic_order": "none"}, "notes_on_the_results": {"notes": ["Without the coupling, neither edge is a threefold level that lies clear of the other bands, so no split-off energy is given."]}, "run_times": {"this_property": ["r²SCAN single point, 2 runs (72 atoms): 10 s (16 k-points) and 59 s (72 k-points) on 16 vCPUs (Intel Xeon).", "r²SCAN single point with band energies, 2 runs (72 atoms, 16 k-points): 41 s (bands at 70 k-points) and 65 s (bands at 59 k-points) on 16 vCPUs (Intel Xeon).", "r²SCAN+SOC single point with band energies (72 atoms, 16 k-points, with a search for the band edges over many further k-points): 45 s on 16 vCPUs (Intel Xeon).", "Together these used 59 vCPU-minutes."]}}